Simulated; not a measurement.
{"material": "amorphous SiO₂/largely crystalline HfO₂ with an oxide layer of 75% W and 25% Nb", "family": "dipole layers between amorphous silica and largely crystalline hafnia", "design": {"dopant": "W", "codopant": "Nb", "share": 25}, "added_cations_1e14_per_cm2": {"Nb": 1.81, "W": 5.44}, "method": "Learned potentials made this structure. NEP89 quenched the two films, and PET-MAD relaxed them, and then, with every mass set to 25 u, melted the middle of the stack at 5000 K, held it at 3200 K for 4.5 ps, cooled it to 1400 K in 9 ps and then to 100 K, and relaxed it. r²SCAN at 500 eV (PAW, Γ point, dipole correction) then relaxed it for up to 12 steps, towards 0.12 eV/Å. Atoms tagged 0 stayed where the potentials put them, and those tagged 2 moved as one body. The undoped stacks' and crystalline oxides' values were calculated beforehand in the DFT code, with the same PAW files. A threshold shift is the vacuum step of a blank, which is the same stack with a layer of HfO₂, less this stack's.", "check_against_measurements": "This method missed its check: for six elements, differences between mean shifts were 0.32 V off, where 0.25 was allowed and predicting no change gives 0.44. That supports a large change's direction, and not its size. The other quantities are unchecked. No measured shift was compared for Nb. No measured shift was compared for W.", "limits": "There is no silicon channel, gate metal or fixed charge, and the layer was put at the interface by hand. The potentials have no explicit long-range electrostatics. PET-MAD's energies favour large dipoles more than r²SCAN's do, so it probably exaggerates differences between layers. The slab's free faces can set its gap. The melt's height is fixed by an assumed volume for each oxide, which the added thickness mostly repeats.", "note": "This is one small glass. Its step scatters from glass to glass by 0.6 to 1.2 V, depending on the layer, so only the mean of many is a prediction. A state's shares are as the DFT code divides it among the atoms, and another division would give other shares.", "zero_of_the_shifts": "The blank only adds HfO₂ to HfO₂, which should shift nothing, yet its vacuum step lies 0.26 ± 0.05 V from that of the stack with no layer, for an unknown cause. So the zero of these shifts is unsure by about that much, and those from the blank were mostly more negative than the measured ones. This layer's mean shift is negative from the blank and positive from the stack with no layer, so the calculation doesn't show which way it moves a threshold.", "threshold_shift_of_all_cells_V": {"mean": -0.154, "standard_error": 0.077, "cells": 127, "mean_from_the_stack_with_no_layer": 0.11}, "r2SCAN": {"vacuum_step_hafnia_less_silica_eV": -1.48, "slab_gap_eV": 3.126, "highest_filled_state_shares": {"Si": 0.0, "O": 0.94, "Hf": 0.06, "W": 0.0, "Nb": 0.0}, "lowest_empty_state_shares": {"Si": 0.0, "O": 0.38, "Hf": 0.06, "W": 0.54, "Nb": 0.01}, "threshold_shift_V": -0.06, "largest_force_left_eV_per_angstrom": 0.086, "dopants": {"Nb": {"effective_coordination_number": 4.47, "oxygen_bond_angstrom": 1.906, "share_of_its_oxygens_on_Si": 0.1, "share_of_its_oxygens_on_Hf": 0.7}, "W": {"effective_coordination_number": 4.51, "oxygen_bond_angstrom": 1.834, "share_of_its_oxygens_on_Si": 0.08, "share_of_its_oxygens_on_Hf": 0.69}}, "Si_O_Si_bridges": 46, "oxygens_on_one_Si": 4, "O_O_bonds": 0}, "structure_from_the_learned_potentials": {"cell_angstrom": [10.5, 10.5, 31.0], "elements": "Si O Si O O O O Si Si Si O Si Si O O O O O Si O O O Si Si O O Si O O Si Si O Si O O O O O Si O O Si O O O O O Si Si O O O O Si Si O O O O O O Si Si O O O O Si O Si O O O Hf Hf O Hf Hf O Hf Hf O O O O O O O O O Hf Hf Hf O O O O O O O Hf Hf Hf Hf O O O O Hf O O O Hf O O Hf O O O O O Hf O O O O O Hf O O O O Hf O Hf Hf Hf Hf O O O O O Hf O O O W O W O O O O O O W W O O Nb O W O O W O O O O O O Nb O O", "tags": "1111100100001101100111010101011000010011100001010010110000011100101110112221112112112111112221111212111212121111121222121121221211121111121112211111111111111111111111111111111", "positions_angstrom": [[6.248, 6.277, 9.742], [9.678, 9.45, 12.582], [2.438, 4.311, 12.456], [5.778, 4.48, 14.806], [7.075, 0.012, 9.76], [4.228, 0.771, 6.137], [3.615, 0.023, 8.491], [10.402, 6.267, 10.279], [8.544, 1.323, 6.253], [1.654, 8.799, 6.757], [7.317, 7.693, 6.234], [6.32, 3.353, 6.289], [8.097, 4.51, 10.982], [7.501, 3.467, 9.872], [10.498, 6.438, 8.678], [7.171, 5.862, 11.013], [9.627, 4.871, 10.615], [3.289, 8.769, 6.588], [4.272, 9.977, 7.106], [5.69, 7.827, 9.931], [0.813, 0.775, 12.323], [8.295, 4.136, 16.693], [1.027, 1.058, 5.968], [5.986, 3.322, 9.279], [3.034, 5.487, 8.154], [5.101, 2.273, 10.144], [7.544, 6.204, 6.877], [9.63, 7.335, 11.207], [8.376, 9.32, 8.117], [4.992, 1.273, 11.438], [7.58, 2.326, 12.928], [3.107, 3.1, 7.263], [0.102, 6.146, 7.098], [7.594, 2.522, 5.704], [7.888, 10.376, 5.837], [8.703, 1.352, 12.343], [9.104, 5.886, 6.57], [1.35, 9.315, 8.299], [1.967, 1.59, 11.562], [9.667, 0.234, 10.189], [1.514, 6.32, 10.539], [2.081, 4.222, 7.798], [1.308, 1.248, 7.574], [0.946, 4.78, 6.791], [2.177, 1.953, 5.19], [3.495, 1.405, 12.062], [8.712, 1.345, 7.897], [6.313, 9.269, 10.555], [7.343, 9.203, 6.837], [6.665, 4.953, 6.296], [6.097, 1.811, 12.504], [1.139, 9.95, 5.71], [5.115, 10.161, 11.188], [2.538, 5.26, 9.836], [8.544, 0.18, 9.021], [5.803, 9.532, 7.229], [6.145, 2.661, 7.767], [0.892, 7.412, 6.449], [7.179, 6.339, 8.455], [7.927, 3.817, 12.413], [1.639, 3.949, 9.334], [9.838, 0.343, 11.835], [2.012, 0.276, 8.685], [4.918, 3.121, 5.452], [3.232, 3.651, 13.729], [10.025, 1.533, 5.608], [1.856, 1.024, 10.064], [8.74, 8.175, 12.294], [5.382, 4.88, 9.417], [3.613, 2.255, 5.963], [3.371, 4.864, 11.215], [7.386, 8.707, 11.599], [2.05, 9.608, 23.961], [9.056, 7.937, 25.092], [0.317, 5.5, 23.483], [9.869, 5.576, 21.418], [9.036, 2.592, 22.956], [4.97, 0.038, 15.674], [9.066, 4.511, 23.989], [1.548, 6.485, 18.692], [5.591, 7.534, 21.321], [7.307, 6.692, 25.219], [7.256, 6.324, 21.596], [7.484, 0.96, 22.675], [5.554, 1.544, 24.666], [4.191, 9.051, 21.631], [1.966, 9.98, 20.785], [1.486, 5.57, 16.594], [5.845, 1.798, 16.399], [5.973, 5.128, 17.251], [3.797, 0.209, 24.498], [7.298, 0.208, 24.51], [5.554, 7.945, 25.085], [3.821, 4.065, 16.346], [3.776, 1.095, 22.697], [0.379, 2.584, 19.449], [2.199, 2.015, 20.916], [3.809, 9.131, 25.801], [9.407, 9.753, 20.903], [9.057, 1.541, 24.682], [0.304, 0.699, 20.614], [4.611, 8.606, 18.313], [3.908, 0.525, 20.696], [3.817, 5.503, 23.482], [3.844, 3.617, 22.447], [2.056, 1.545, 24.664], [7.826, 4.613, 19.253], [2.045, 7.038, 23.285], [10.304, 4.029, 16.648], [1.304, 8.042, 17.407], [3.267, 9.871, 17.413], [3.117, 7.663, 19.438], [2.102, 2.637, 22.913], [5.567, 4.517, 23.978], [8.517, 7.143, 19.304], [0.296, 0.207, 24.509], [5.547, 7.037, 23.279], [3.806, 6.69, 25.222], [3.341, 9.31, 14.974], [0.302, 9.127, 25.81], [3.697, 1.765, 18.974], [7.349, 0.291, 20.682], [7.296, 9.13, 25.81], [5.698, 1.557, 21.043], [2.066, 4.515, 23.98], [0.307, 6.686, 25.228], [7.318, 3.583, 22.477], [7.322, 5.501, 23.481], [0.324, 3.557, 22.413], [8.958, 2.095, 20.889], [0.804, 10.499, 16.012], [5.556, 9.61, 23.949], [7.356, 8.435, 15.294], [3.829, 6.388, 21.612], [9.558, 4.068, 20.149], [8.978, 7.626, 21.162], [5.564, 2.61, 22.872], [2.053, 7.94, 25.09], [8.049, 0.548, 18.676], [3.237, 6.06, 14.761], [0.312, 1.059, 22.667], [9.06, 7.034, 23.284], [9.05, 9.604, 23.964], [2.44, 8.037, 21.346], [1.114, 7.857, 14.853], [9.981, 5.546, 15.11], [5.85, 9.146, 16.83], [9.371, 0.381, 17.46], [3.309, 1.399, 15.308], [1.154, 6.088, 14.83], [5.371, 9.947, 19.581], [0.96, 3.486, 14.955], [4.066, 6.936, 17.104], [1.55, 3.128, 11.821], [7.152, 8.873, 21.305], [7.789, 6.983, 16.852], [4.724, 5.904, 15.771], [1.976, 9.233, 16.183], [5.785, 7.098, 15.011], [0.728, 7.37, 20.356], [6.75, 3.363, 15.909], [8.727, 9.64, 16.321], [2.688, 3.034, 15.447], [7.681, 2.454, 14.534], [6.343, 9.941, 14.458], [7.268, 6.122, 18.333], [8.35, 7.63, 13.755], [0.185, 10.481, 18.593], [1.438, 5.465, 13.081], [9.604, 2.006, 16.793], [10.437, 4.991, 18.512], [1.676, 2.853, 17.195], [2.29, 2.94, 19.06], [2.592, 4.751, 19.269], [5.899, 7.06, 19.197]]}, "structure_after_r2SCAN": {"cell_angstrom": [10.5, 10.5, 31.0], "elements": "Si O Si O O O O Si Si Si O Si Si O O O O O Si O O O Si Si O O Si O O Si Si O Si O O O O O Si O O Si O O O O O Si Si O O O O Si Si O O O O O O Si Si O O O O Si O Si O O O Hf Hf O Hf Hf O Hf Hf O O O O O O O O O Hf Hf Hf O O O O O O O Hf Hf Hf Hf O O O O Hf O O O Hf O O Hf O O O O O Hf O O O O O Hf O O O O Hf O Hf Hf Hf Hf O O O O O Hf O O O W O W O O O O O O W W O O Nb O W O O W O O O O O O Nb O O", "tags": "1111100100001101100111010101011000010011100001010010110000011100101110112221112112112111112221111212111212121111121222121121221211121111121112211111111111111111111111111111111", "positions_angstrom": [[6.272, 6.246, 9.754], [9.717, 9.447, 12.549], [2.638, 4.248, 12.459], [6.12, 4.365, 14.824], [7.115, -0.028, 9.814], [4.228, 0.771, 6.137], [3.615, 0.023, 8.491], [10.432, 6.235, 10.273], [8.544, 1.323, 6.253], [1.654, 8.799, 6.757], [7.317, 7.693, 6.234], [6.32, 3.353, 6.289], [8.127, 4.472, 10.993], [7.536, 3.436, 9.874], [10.498, 6.438, 8.678], [7.206, 5.823, 11.009], [9.659, 4.844, 10.636], [3.289, 8.769, 6.588], [4.272, 9.977, 7.106], [5.722, 7.795, 9.972], [0.834, 0.78, 12.309], [8.656, 3.92, 16.721], [1.027, 1.058, 5.968], [6.016, 3.296, 9.29], [3.034, 5.487, 8.154], [5.158, 2.232, 10.171], [7.544, 6.204, 6.877], [9.672, 7.338, 11.154], [8.376, 9.32, 8.117], [5.044, 1.231, 11.464], [7.632, 2.279, 12.923], [3.107, 3.1, 7.263], [0.102, 6.146, 7.098], [7.594, 2.522, 5.704], [7.888, 10.376, 5.837], [8.72, 1.336, 12.235], [9.104, 5.886, 6.57], [1.35, 9.315, 8.299], [2.015, 1.563, 11.561], [9.716, 0.206, 10.141], [1.541, 6.275, 10.551], [2.081, 4.222, 7.798], [1.308, 1.248, 7.574], [0.946, 4.78, 6.791], [2.177, 1.953, 5.19], [3.534, 1.336, 12.058], [8.712, 1.345, 7.897], [6.36, 9.219, 10.61], [7.343, 9.203, 6.837], [6.665, 4.953, 6.296], [6.13, 1.766, 12.557], [1.139, 9.95, 5.71], [5.168, 10.117, 11.238], [2.566, 5.235, 9.832], [8.544, 0.18, 9.021], [5.803, 9.532, 7.229], [6.145, 2.661, 7.767], [0.892, 7.412, 6.449], [7.179, 6.339, 8.455], [7.947, 3.785, 12.427], [1.654, 3.932, 9.335], [9.876, 0.33, 11.784], [2.012, 0.276, 8.685], [4.918, 3.121, 5.452], [3.506, 3.561, 13.678], [10.025, 1.533, 5.608], [1.877, 1.04, 10.056], [8.818, 8.141, 12.283], [5.414, 4.848, 9.412], [3.613, 2.255, 5.963], [3.464, 4.834, 11.164], [7.414, 8.643, 11.665], [2.409, 9.38, 23.982], [9.415, 7.709, 25.112], [0.676, 5.272, 23.504], [10.24, 5.366, 21.438], [9.395, 2.361, 22.979], [5.324, -0.098, 15.767], [9.424, 4.283, 24.009], [1.941, 6.297, 18.706], [5.955, 7.3, 21.345], [7.666, 6.464, 25.24], [7.617, 6.099, 21.619], [7.841, 0.728, 22.691], [5.913, 1.316, 24.686], [4.558, 8.84, 21.647], [2.325, 9.776, 20.826], [1.832, 5.433, 16.653], [6.199, 1.648, 16.513], [6.338, 4.947, 17.255], [4.156, -0.019, 24.519], [7.657, -0.02, 24.531], [5.912, 7.717, 25.106], [4.205, 3.877, 16.344], [4.128, 0.874, 22.723], [0.752, 2.376, 19.446], [2.562, 1.815, 20.932], [4.168, 8.903, 25.822], [9.768, 9.553, 20.912], [9.416, 1.313, 24.702], [0.672, 0.488, 20.629], [4.988, 8.401, 18.335], [4.264, 0.314, 20.72], [4.176, 5.275, 23.502], [4.204, 3.394, 22.478], [2.415, 1.317, 24.684], [8.195, 4.405, 19.267], [2.404, 6.81, 23.305], [10.667, 3.849, 16.691], [1.755, 7.904, 17.465], [3.698, 9.713, 17.418], [3.504, 7.46, 19.48], [2.461, 2.41, 22.933], [5.926, 4.289, 23.999], [8.897, 6.94, 19.325], [0.655, -0.021, 24.529], [5.906, 6.809, 23.3], [4.165, 6.462, 25.243], [3.738, 9.162, 14.99], [0.661, 8.899, 25.831], [4.046, 1.562, 18.989], [7.696, 0.068, 20.69], [7.655, 8.902, 25.831], [6.05, 1.341, 21.075], [2.425, 4.287, 24.001], [0.666, 6.458, 25.249], [7.675, 3.355, 22.507], [7.681, 5.273, 23.502], [0.68, 3.333, 22.426], [9.331, 1.885, 20.912], [1.218, 10.353, 16.03], [5.914, 9.382, 23.97], [7.696, 8.309, 15.348], [4.194, 6.166, 21.637], [9.925, 3.863, 20.176], [9.345, 7.425, 21.188], [5.923, 2.385, 22.902], [2.412, 7.712, 25.111], [8.426, 0.339, 18.684], [3.556, 5.908, 14.806], [0.673, 0.83, 22.69], [9.418, 6.806, 23.304], [9.409, 9.376, 23.985], [2.807, 7.826, 21.382], [1.461, 7.734, 14.91], [10.288, 5.451, 15.203], [6.246, 8.967, 16.879], [9.757, 0.19, 17.481], [3.694, 1.29, 15.271], [1.46, 5.954, 14.895], [5.758, 9.742, 19.612], [1.309, 3.459, 14.972], [4.458, 6.738, 17.146], [1.673, 3.113, 11.858], [7.525, 8.643, 21.314], [8.156, 6.797, 16.875], [5.086, 5.755, 15.749], [2.371, 9.069, 16.191], [6.099, 6.995, 15.02], [1.107, 7.168, 20.385], [7.052, 3.231, 15.994], [9.158, 9.436, 16.332], [3.048, 2.916, 15.42], [7.846, 2.334, 14.525], [6.716, 9.853, 14.552], [7.651, 5.926, 18.35], [8.578, 7.517, 13.743], [0.568, 10.282, 18.611], [1.704, 5.425, 13.122], [9.989, 1.815, 16.804], [10.804, 4.793, 18.553], [2.053, 2.687, 17.162], [2.649, 2.743, 19.055], [2.974, 4.547, 19.265], [6.285, 6.861, 19.213]]}, "run_times": ["melt and quench of 2 cells with the learned potential PET-MAD, 64 runs (175 atoms): 2,221 to 6,387 s each on 4 vCPUs (AMD EPYC, Intel Xeon).", "r²SCAN relaxation, 128 runs (175 atoms): 112 to 1,471 s each on 16 vCPUs (AMD EPYC, Intel Xeon).", "HSE06 single point, 4 runs (175 atoms): 628 to 1,194 s each on 16 vCPUs (AMD EPYC, Intel Xeon)."]}